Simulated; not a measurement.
{"formula": "BaPdSnGe2", "space_group": "I4mm", "property": "Bader charges", "method": {"name": "r²SCAN, with Bader's analysis of the density", "program": "our DFT code", "known_error": "In our tests on over 100 crystals, our DFT code's and VASP's mean charges of an element differed by 0.01 e in the median, and by about 0.3 e at most, in perchlorates, where our DFT code's match a calculation with all the electrons."}, "notes": ["A Bader charge is not an oxidation state: in a salt it's usually smaller, and in an alloy it also counts how the atoms share the space.", "Our own script averages the atoms' charges, and gives any maximum of the density on a bond between two like atoms of a non-metal or metalloid to those atoms.", "Electrons between the atoms, as in an electride, count as an atom's unless the density has a maximum there.", "The values leave out spin–orbit coupling."], "structure": {"cell": {"a": 4.731, "c": 10.586}, "sites": [["Ba", "2a", 0, 0, 0], ["Pd", "2a", 0, 0, 0.3473], ["Sn", "2a", 0, 0, 0.6059], ["Ge", "4b", 0, 0.5, 0.2559]], "relaxed_in": "r²SCAN", "starting_structure": "a calculated one from the Open Quantum Materials Database"}, "values": {"mean_charges_e": {"Ba": 1.26, "Pd": -0.69, "Sn": -0.1, "Ge": -0.23}, "mean_basin_volumes_Å3": {"Ba": 25.9, "Pd": 22.2, "Sn": 26.4, "Ge": 21.9}}, "ground_state": {"method": "r²SCAN", "program": "our DFT code", "energy_above_hull_meV_per_atom": 21, "magnetic_order": "none"}, "run_times": {"this_property": ["Our DFT code, r²SCAN single point with Bader charges (5 atoms, 864 k-points): 26 s on 4 vCPUs (AMD EPYC)."]}}